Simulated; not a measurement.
{"material": "amorphous La₀.₈Zr₀.₂O₀.₉₇N₀.₄₂ on GaN", "family": "amorphous insulators on GaN and silicon carbide", "design": {"channel": "GaN", "host": "La", "guest": "Zr", "share": 0.2, "nitrogen": 0.3}, "what": "one periodic stack of amorphous La₀.₈Zr₀.₂O₀.₉₇N₀.₄₂ and GaN(0001), with two interfaces", "formula": "Ga120La33Zr8H18N139O46", "method": "Quenched from the melt with the learned potential PET-MAD, and partly relaxed in r²SCAN with the channel's inner planes held. The barriers use this stack's line-up, HSE06 edges for the channel, and dielectric-dependent PBE0 edges for the vibrating glass. The channel is two mirrored halves, whose backs are capped with hydrogen and face each other across a gap.", "check_against_measurements": {"summary": "Barriers for holes were compared with 18 photoemission values from three groups, mostly of simple oxides on GaN. A change of insulator within one group's values was 0.63 eV off, against 1.03 eV for predicting no change, but among the metal oxides alone it was hardly better than predicting no change. Barriers for electrons failed the same check (1.6 eV off, no better than no change), and oxynitrides, the interface's own dipole and the other properties are unchecked.", "properties": {"barrier for holes": {"bar": "missed, with an error in a change of 0.63 eV, where 0.5 was allowed and predicting no change gives 1.03", "least_change_taken_as_resolved": "0.65 eV"}}, "failed": {"barrier for electrons": "an error in a change of 1.63 eV, against a bar of 0.50 and 1.60 for predicting no change"}}, "known_limit": "Against 12 measured cases on GaN and SiC, ten of this method's conduction edges were within about 0.8 eV, as often high as low. MgO's was about 3 eV too low, and that of an oxide of Al and Ti 1.5 eV too high. So a change in the barrier for electrons between insulators was no better than predicting none.", "caveats": ["By our own rule, a cell is partly crystallised if its cations' strongest Bragg peak is over half a perfect crystal's. Glassy ones have 0.15 to 0.4 of it, and some lie between.", "The hybrid's gaps of these glasses can miss those of real films by about 2 eV either way. Silica's is 9.9 eV against a measured 8.9 (Afanas'ev and Stesmans, 2000), and MgO's barriers on GaN are 2.3 eV for holes and 0.1 for electrons, against a measured 1.2 and 2.8 (Supardan and colleagues, 2019)."], "against_photoemission": "This very pair wasn't compared. In the check's La₂O₃ on GaN, the barrier for holes is 0.97 eV below one group's measured value. Nitrogen moves the valence edge, and this design may miss by another amount.", "quench_ps": 13.8, "partly_crystallised": false, "strongest_bragg_peak_of_the_cations": 0.289, "barriers_ev": {"electrons": 0.517, "holes": -0.327}, "r2scan_gap_at_one_k_point_ev": 1.598, "largest_force_left_ev_angstrom": 0.107, "structure_from_learned_potential": {"lattice_angstrom": [[9.567, 5.524, 0.0], [-9.567, 5.524, 0.0], [0.0, 0.0, 48.755]], "sites_fractional": [["Ga", 0.0014, 0.4988, 0.5783], ["Ga", 0.1638, 0.8441, 0.5766], ["Ga", 0.9982, 0.0199, 0.5731], ["Ga", 0.1517, 0.319, 0.5746], ["Ga", 0.3373, 0.6714, 0.5815], ["Ga", 0.3373, 0.1667, 0.5643], ["Ga", 0.4786, 0.4797, 0.5789], ["Ga", 0.6681, 0.8301, 0.5768], ["Ga", 0.5034, 0.0043, 0.5746], ["Ga", 0.6679, 0.3304, 0.5794], ["Ga", 0.8271, 0.6645, 0.5688], ["Ga", 0.851, 0.1662, 0.5747], ["N", 0.1665, 0.6734, 0.5657], ["N", 0.3336, 0.9974, 0.5605], ["N", 0.173, 0.1677, 0.5589], ["N", 0.3226, 0.4961, 0.5644], ["N", 0.5016, 0.8335, 0.5637], ["N", 0.5059, 0.3338, 0.562], ["N", 0.6525, 0.6535, 0.5644], ["N", 0.823, 0.9912, 0.5595], ["N", 0.6777, 0.1706, 0.564], ["N", 0.8335, 0.4994, 0.5641], ["N", 0.9926, 0.8399, 0.5633], ["N", 0.0, 0.3417, 0.5603], ["Ga", 0.1674, 0.6665, 0.5242], ["Ga", 0.3335, 0.9967, 0.5204], ["Ga", 0.1656, 0.1675, 0.5195], ["Ga", 0.3316, 0.5005, 0.5237], ["Ga", 0.4998, 0.8324, 0.5233], ["Ga", 0.5046, 0.3376, 0.5214], ["Ga", 0.6626, 0.6656, 0.5224], ["Ga", 0.8308, 0.9988, 0.5209], ["Ga", 0.6691, 0.1676, 0.5232], ["Ga", 0.8341, 0.4973, 0.5225], ["Ga", 0.0009, 0.8356, 0.5218], ["Ga", 0.9998, 0.3348, 0.5214], ["N", 0.0, 0.5, 0.5091], ["N", 0.1667, 0.8333, 0.5091], ["N", 0.0, 0.0, 0.5091], ["N", 0.1667, 0.3333, 0.5091], ["N", 0.3333, 0.6667, 0.5091], ["N", 0.3333, 0.1667, 0.5091], ["N", 0.5, 0.5, 0.5091], ["N", 0.6667, 0.8333, 0.5091], ["N", 0.5, 0.0, 0.5091], ["N", 0.6667, 0.3333, 0.5091], ["N", 0.8333, 0.6667, 0.5091], ["N", 0.8333, 0.1667, 0.5091], ["Ga", 0.0, 0.5, 0.4689], ["Ga", 0.1667, 0.8333, 0.4689], ["Ga", 0.0, 0.0, 0.4689], ["Ga", 0.1667, 0.3333, 0.4689], ["Ga", 0.3333, 0.6667, 0.4689], ["Ga", 0.3333, 0.1667, 0.4689], ["Ga", 0.5, 0.5, 0.4689], ["Ga", 0.6667, 0.8333, 0.4689], ["Ga", 0.5, 0.0, 0.4689], ["Ga", 0.6667, 0.3333, 0.4689], ["Ga", 0.8333, 0.6667, 0.4689], ["Ga", 0.8333, 0.1667, 0.4689], ["N", 0.1667, 0.6667, 0.4558], ["N", 0.3333, 1.0, 0.4558], ["N", 0.1667, 0.1667, 0.4558], ["N", 0.3333, 0.5, 0.4558], ["N", 0.5, 0.8333, 0.4558], ["N", 0.5, 0.3333, 0.4558], ["N", 0.6667, 0.6667, 0.4558], ["N", 0.8333, 1.0, 0.4558], ["N", 0.6667, 0.1667, 0.4558], ["N", 0.8333, 0.5, 0.4558], ["N", 0.0, 0.8333, 0.4558], ["N", 1.0, 0.3333, 0.4558], ["Ga", 0.1667, 0.6667, 0.4157], ["Ga", 0.3333, 1.0, 0.4157], ["Ga", 0.1667, 0.1667, 0.4157], ["Ga", 0.3333, 0.5, 0.4157], ["Ga", 0.5, 0.8333, 0.4157], ["Ga", 0.5, 0.3333, 0.4157], ["Ga", 0.6667, 0.6667, 0.4157], ["Ga", 0.8333, 1.0, 0.4157], ["Ga", 0.6667, 0.1667, 0.4157], ["Ga", 0.8333, 0.5, 0.4157], ["Ga", 0.0, 0.8333, 0.4157], ["Ga", 1.0, 0.3333, 0.4157], ["N", 0.0, 0.5, 0.4025], ["N", 0.1667, 0.8333, 0.4025], ["N", 0.0, 0.0, 0.4025], ["N", 0.1667, 0.3333, 0.4025], ["N", 0.3333, 0.6667, 0.4025], ["N", 0.3333, 0.1667, 0.4025], ["N", 0.5, 0.5, 0.4025], ["N", 0.6667, 0.8333, 0.4025], ["N", 0.5, 0.0, 0.4025], ["N", 0.6667, 0.3333, 0.4025], ["N", 0.8333, 0.6667, 0.4025], ["N", 0.8333, 0.1667, 0.4025], ["Ga", 0.0, 0.5, 0.3624], ["Ga", 0.1667, 0.8333, 0.3624], ["Ga", 0.0, 0.0, 0.3624], ["Ga", 0.1667, 0.3333, 0.3624], ["Ga", 0.3333, 0.6667, 0.3624], ["Ga", 0.3333, 0.1667, 0.3624], ["Ga", 0.5, 0.5, 0.3624], ["Ga", 0.6667, 0.8333, 0.3624], ["Ga", 0.5, 0.0, 0.3624], ["Ga", 0.6667, 0.3333, 0.3624], ["Ga", 0.8333, 0.6667, 0.3624], ["Ga", 0.8333, 0.1667, 0.3624], ["N", 0.1667, 0.6667, 0.3493], ["N", 0.3333, 1.0, 0.3493], ["N", 0.1667, 0.1667, 0.3493], ["N", 0.3333, 0.5, 0.3493], ["N", 0.5, 0.8333, 0.3493], ["N", 0.5, 0.3333, 0.3493], ["N", 0.6667, 0.6667, 0.3493], ["N", 0.8333, 1.0, 0.3493], ["N", 0.6667, 0.1667, 0.3493], ["N", 0.8333, 0.5, 0.3493], ["N", 0.0, 0.8333, 0.3493], ["N", 1.0, 0.3333, 0.3493], ["H", 0.3333, 1.0, 0.3283], ["H", 0.1667, 0.1667, 0.3283], ["H", 0.3333, 0.5, 0.3283], ["H", 0.5, 0.8333, 0.3283], ["H", 0.6667, 0.6667, 0.3283], ["H", 0.6667, 0.1667, 0.3283], ["H", 0.8333, 0.5, 0.3283], ["H", 0.0, 0.8333, 0.3283], ["H", 1.0, 0.3333, 0.3283], ["Ga", 0.0115, 0.5236, 0.0015], ["Ga", 0.151, 0.8095, 0.0004], ["Ga", 0.9984, 0.9981, 0.9977], ["Ga", 0.181, 0.3371, 0.9965], ["Ga", 0.3405, 0.6699, 1.0], ["Ga", 0.3428, 0.1532, 0.0], ["Ga", 0.5228, 0.5, 0.0025], ["Ga", 0.6665, 0.837, 0.9987], ["Ga", 0.4894, 0.016, 0.9985], ["Ga", 0.6711, 0.3564, 0.0015], ["Ga", 0.8148, 0.651, 0.0018], ["Ga", 0.8369, 0.1855, 0.9945], ["N", 0.1806, 0.6673, 0.0167], ["N", 0.3155, 0.981, 0.0153], ["N", 0.1722, 0.1646, 0.0099], ["N", 0.3473, 0.5021, 0.0112], ["N", 0.5036, 0.8474, 0.0105], ["N", 0.4944, 0.3247, 0.0157], ["N", 0.6668, 0.6783, 0.0159], ["N", 0.8353, 0.0109, 0.01], ["N", 0.6668, 0.178, 0.0108], ["N", 0.8424, 0.5035, 0.0164], ["N", 0.9898, 0.8263, 0.0116], ["N", 0.0119, 0.3454, 0.0095], ["Ga", 0.1686, 0.6672, 0.055], ["Ga", 0.3314, 0.9971, 0.0541], ["Ga", 0.1678, 0.1665, 0.0519], ["Ga", 0.3347, 0.5002, 0.0524], ["Ga", 0.5005, 0.8356, 0.0521], ["Ga", 0.4989, 0.3317, 0.0547], ["Ga", 0.6669, 0.6689, 0.0547], ["Ga", 0.8334, 0.0018, 0.0516], ["Ga", 0.6673, 0.1679, 0.052], ["Ga", 0.8346, 0.5001, 0.0551], ["Ga", 0.9991, 0.833, 0.0526], ["Ga", 0.0016, 0.3349, 0.0516], ["N", 0.0, 0.5, 0.0664], ["N", 0.1667, 0.8333, 0.0664], ["N", 0.0, 0.0, 0.0664], ["N", 0.1667, 0.3333, 0.0664], ["N", 0.3333, 0.6667, 0.0664], ["N", 0.3333, 0.1667, 0.0664], ["N", 0.5, 0.5, 0.0664], ["N", 0.6667, 0.8333, 0.0664], ["N", 0.5, 0.0, 0.0664], ["N", 0.6667, 0.3333, 0.0664], ["N", 0.8333, 0.6667, 0.0664], ["N", 0.8333, 0.1667, 0.0664], ["Ga", 0.0, 0.5, 0.1065], ["Ga", 0.1667, 0.8333, 0.1065], ["Ga", 0.0, 0.0, 0.1065], ["Ga", 0.1667, 0.3333, 0.1065], ["Ga", 0.3333, 0.6667, 0.1065], ["Ga", 0.3333, 0.1667, 0.1065], ["Ga", 0.5, 0.5, 0.1065], ["Ga", 0.6667, 0.8333, 0.1065], ["Ga", 0.5, 0.0, 0.1065], ["Ga", 0.6667, 0.3333, 0.1065], ["Ga", 0.8333, 0.6667, 0.1065], ["Ga", 0.8333, 0.1667, 0.1065], ["N", 0.1667, 0.6667, 0.1197], ["N", 0.3333, 1.0, 0.1197], ["N", 0.1667, 0.1667, 0.1197], ["N", 0.3333, 0.5, 0.1197], ["N", 0.5, 0.8333, 0.1197], ["N", 0.5, 0.3333, 0.1197], ["N", 0.6667, 0.6667, 0.1197], ["N", 0.8333, 1.0, 0.1197], ["N", 0.6667, 0.1667, 0.1197], ["N", 0.8333, 0.5, 0.1197], ["N", 0.0, 0.8333, 0.1197], ["N", 1.0, 0.3333, 0.1197], ["Ga", 0.1667, 0.6667, 0.1598], ["Ga", 0.3333, 1.0, 0.1598], ["Ga", 0.1667, 0.1667, 0.1598], ["Ga", 0.3333, 0.5, 0.1598], ["Ga", 0.5, 0.8333, 0.1598], ["Ga", 0.5, 0.3333, 0.1598], ["Ga", 0.6667, 0.6667, 0.1598], ["Ga", 0.8333, 1.0, 0.1598], ["Ga", 0.6667, 0.1667, 0.1598], ["Ga", 0.8333, 0.5, 0.1598], ["Ga", 0.0, 0.8333, 0.1598], ["Ga", 1.0, 0.3333, 0.1598], ["N", 0.0, 0.5, 0.1729], ["N", 0.1667, 0.8333, 0.1729], ["N", 0.0, 0.0, 0.1729], ["N", 0.1667, 0.3333, 0.1729], ["N", 0.3333, 0.6667, 0.1729], ["N", 0.3333, 0.1667, 0.1729], ["N", 0.5, 0.5, 0.1729], ["N", 0.6667, 0.8333, 0.1729], ["N", 0.5, 0.0, 0.1729], ["N", 0.6667, 0.3333, 0.1729], ["N", 0.8333, 0.6667, 0.1729], ["N", 0.8333, 0.1667, 0.1729], ["Ga", 0.0, 0.5, 0.2131], ["Ga", 0.1667, 0.8333, 0.2131], ["Ga", 0.0, 0.0, 0.2131], ["Ga", 0.1667, 0.3333, 0.2131], ["Ga", 0.3333, 0.6667, 0.2131], ["Ga", 0.3333, 0.1667, 0.2131], ["Ga", 0.5, 0.5, 0.2131], ["Ga", 0.6667, 0.8333, 0.2131], ["Ga", 0.5, 0.0, 0.2131], ["Ga", 0.6667, 0.3333, 0.2131], ["Ga", 0.8333, 0.6667, 0.2131], ["Ga", 0.8333, 0.1667, 0.2131], ["N", 0.1667, 0.6667, 0.2262], ["N", 0.3333, 1.0, 0.2262], ["N", 0.1667, 0.1667, 0.2262], ["N", 0.3333, 0.5, 0.2262], ["N", 0.5, 0.8333, 0.2262], ["N", 0.5, 0.3333, 0.2262], ["N", 0.6667, 0.6667, 0.2262], ["N", 0.8333, 1.0, 0.2262], ["N", 0.6667, 0.1667, 0.2262], ["N", 0.8333, 0.5, 0.2262], ["N", 0.0, 0.8333, 0.2262], ["N", 1.0, 0.3333, 0.2262], ["H", 0.3333, 1.0, 0.2471], ["H", 0.1667, 0.1667, 0.2471], ["H", 0.3333, 0.5, 0.2471], ["H", 0.5, 0.8333, 0.2471], ["H", 0.6667, 0.6667, 0.2471], ["H", 0.6667, 0.1667, 0.2471], ["H", 0.8333, 0.5, 0.2471], ["H", 0.0, 0.8333, 0.2471], ["H", 1.0, 0.3333, 0.2471], ["O", 0.2598, 0.1571, 0.8898], ["Zr", 0.0161, 0.5061, 0.7972], ["La", 0.2706, 0.5821, 0.8686], ["O", 0.9489, 0.719, 0.6544], ["N", 0.0511, 0.8403, 0.8139], ["O", 0.5087, 0.6221, 0.8958], ["La", 0.3158, 0.5271, 0.7724], ["O", 0.6678, 0.4496, 0.7205], ["La", 0.2465, 0.1556, 0.9383], ["O", 0.9178, 0.4864, 0.6978], ["O", 0.6807, 0.1865, 0.7001], ["N", 0.6744, 0.5105, 0.974], ["N", 0.6332, 0.2517, 0.8732], ["La", 0.0379, 0.2907, 0.6402], ["O", 0.3466, 0.4369, 0.8517], ["O", 0.0613, 0.1075, 0.8449], ["O", 0.0001, 0.4711, 0.6161], ["Zr", 0.4611, 0.3614, 0.7049], ["N", 0.8073, 0.1557, 0.6537], ["O", 0.8734, 0.4902, 0.923], ["O", 0.1399, 0.8763, 0.9202], ["O", 0.8735, 0.9311, 0.6839], ["O", 0.0424, 0.3947, 0.8743], ["La", 0.1241, 0.1127, 0.6959], ["La", 0.6322, 0.2623, 0.9391], ["N", 0.3371, 0.1562, 0.7181], ["O", 0.2137, 0.6265, 0.8111], ["N", 0.4697, 0.3504, 0.9268], ["O", 0.8782, 0.3746, 0.8256], ["N", 0.9925, 0.2232, 0.7082], ["La", 0.7469, 0.3353, 0.657], ["O", 0.6587, 0.4976, 0.8144], ["Zr", 0.043, 0.8191, 0.7681], ["La", 0.1019, 0.9347, 0.8769], ["Zr", 0.5452, 0.0385, 0.8769], ["O", 0.6599, 0.8031, 0.9601], ["O", 0.4284, 0.4194, 0.7459], ["Zr", 0.7929, 0.0729, 0.694], ["N", 0.3683, 0.7003, 0.6197], ["La", 0.8117, 0.0072, 0.9378], ["Zr", 0.9811, 0.9858, 0.8098], ["O", 0.3321, 0.6587, 0.9618], ["O", 0.6035, 0.2938, 0.7698], ["O", 0.296, 0.3605, 0.6857], ["La", 0.3035, 0.9033, 0.8167], ["La", 0.4424, 0.0254, 0.7018], ["La", 0.8294, 0.6566, 0.6954], ["La", 0.4757, 0.3615, 0.8814], ["O", 0.6434, 0.3287, 0.6162], ["La", 0.7815, 0.3337, 0.7353], ["O", 0.343, 0.8923, 0.8657], ["O", 0.1565, 0.8938, 0.6124], ["O", 0.7165, 0.8467, 0.6138], ["La", 0.8983, 0.1928, 0.8486], ["O", 0.9103, 0.6028, 0.7858], ["N", 0.0628, 0.6651, 0.9678], ["N", 0.0399, 0.0003, 0.7685], ["N", 0.0023, 0.1623, 0.5992], ["La", 0.9227, 0.7175, 0.9396], ["N", 0.7862, 0.8218, 0.8215], ["O", 0.3375, 0.6408, 0.7295], ["O", 0.537, 0.0182, 0.9173], ["O", 0.2513, 0.9079, 0.7672], ["O", 0.2193, 0.6245, 0.9102], ["La", 0.714, 0.7875, 0.8727], ["O", 0.5589, 0.6938, 0.7697], ["La", 0.654, 0.92, 0.7883], ["O", 0.9945, 0.9849, 0.9594], ["O", 0.5798, 0.5928, 0.6871], ["La", 0.5698, 0.9204, 0.6368], ["La", 0.1638, 0.7062, 0.639], ["O", 0.5742, 0.8995, 0.6855], ["La", 0.4742, 0.5634, 0.9423], ["N", 0.2114, 0.2927, 0.7919], ["La", 0.66, 0.541, 0.7658], ["La", 0.6131, 0.263, 0.8167], ["La", 0.0662, 0.4592, 0.9422], ["La", 0.9721, 0.176, 0.7578], ["O", 0.7057, 0.0017, 0.8709], ["N", 0.7267, 0.0115, 0.7421], ["O", 0.8732, 0.1014, 0.8034], ["La", 0.4094, 0.5414, 0.6492], ["O", 0.2097, 0.3483, 0.9575], ["O", 0.1381, 0.112, 0.6495], ["O", 0.5091, 0.2581, 0.6713], ["O", 0.8823, 0.7244, 0.7399], ["Zr", 0.8453, 0.6729, 0.8247], ["La", 0.1292, 0.4775, 0.7072], ["La", 0.3723, 0.1382, 0.633], ["O", 0.4078, 0.406, 0.6136], ["O", 0.8974, 0.9127, 0.9013], ["La", 0.9406, 0.9043, 0.6364], ["O", 0.1875, 0.5227, 0.6624], ["N", 0.0346, 0.4268, 0.762], ["La", 0.5692, 0.7534, 0.7199], ["N", 0.8364, 0.2172, 0.9557], ["N", 0.3595, 0.1567, 0.8193], ["O", 0.342, 0.9434, 0.6618], ["O", 0.4885, 0.035, 0.611], ["La", 0.3159, 0.8345, 0.9365], ["Zr", 0.2559, 0.2592, 0.8294], ["La", 0.326, 0.1762, 0.7666], ["N", 0.8615, 0.6717, 0.8663], ["O", 0.5501, 0.018, 0.8171], ["N", 0.417, 0.1001, 0.966], ["La", 0.8671, 0.4636, 0.8772]]}, "structure_after_r2scan": {"lattice_angstrom": [[9.567, 5.524, 0.0], [-9.567, 5.524, 0.0], [0.0, 0.0, 48.755]], "sites_fractional": [["Ga", 0.0006, 0.4954, 0.5782], ["Ga", 0.1629, 0.8402, 0.577], ["Ga", 0.9978, 0.0188, 0.5737], ["Ga", 0.152, 0.318, 0.5754], ["Ga", 0.3356, 0.6675, 0.5819], ["Ga", 0.3377, 0.1672, 0.5656], ["Ga", 0.4776, 0.4781, 0.5791], ["Ga", 0.6667, 0.8283, 0.5767], ["Ga", 0.503, 0.0035, 0.5755], ["Ga", 0.6686, 0.3304, 0.5797], ["Ga", 0.8268, 0.6631, 0.5692], ["Ga", 0.8508, 0.1649, 0.5752], ["N", 0.1656, 0.671, 0.5655], ["N", 0.333, 0.9972, 0.5612], ["N", 0.1728, 0.1666, 0.5592], ["N", 0.3224, 0.4944, 0.5642], ["N", 0.5003, 0.8325, 0.5639], ["N", 0.5064, 0.3332, 0.562], ["N", 0.6523, 0.6523, 0.5642], ["N", 0.8229, 0.9899, 0.5597], ["N", 0.6768, 0.1691, 0.5641], ["N", 0.8341, 0.4989, 0.5638], ["N", 0.9927, 0.8389, 0.5634], ["N", 1.0, 0.3388, 0.5603], ["Ga", 0.1673, 0.6662, 0.5244], ["Ga", 0.3335, 0.9971, 0.5211], ["Ga", 0.1659, 0.1676, 0.52], ["Ga", 0.3312, 0.5001, 0.5239], ["Ga", 0.4995, 0.8324, 0.5237], ["Ga", 0.5044, 0.3372, 0.5218], ["Ga", 0.6624, 0.6652, 0.5226], ["Ga", 0.8308, 0.9989, 0.5212], ["Ga", 0.6691, 0.1675, 0.5236], ["Ga", 0.8342, 0.4973, 0.5227], ["Ga", 0.0007, 0.8356, 0.5222], ["Ga", 0.9999, 0.3344, 0.5216], ["N", 0.0, 0.5, 0.5091], ["N", 0.1667, 0.8333, 0.5091], ["N", 0.0, 0.0, 0.5091], ["N", 0.1667, 0.3333, 0.5091], ["N", 0.3333, 0.6667, 0.5091], ["N", 0.3333, 0.1667, 0.5091], ["N", 0.5, 0.5, 0.5091], ["N", 0.6667, 0.8333, 0.5091], ["N", 0.5, 0.0, 0.5091], ["N", 0.6667, 0.3333, 0.5091], ["N", 0.8333, 0.6667, 0.5091], ["N", 0.8333, 0.1667, 0.5091], ["Ga", 0.0, 0.5, 0.4689], ["Ga", 0.1667, 0.8333, 0.4689], ["Ga", 0.0, 0.0, 0.4689], ["Ga", 0.1667, 0.3333, 0.4689], ["Ga", 0.3333, 0.6667, 0.4689], ["Ga", 0.3333, 0.1667, 0.4689], ["Ga", 0.5, 0.5, 0.4689], ["Ga", 0.6667, 0.8333, 0.4689], ["Ga", 0.5, 0.0, 0.4689], ["Ga", 0.6667, 0.3333, 0.4689], ["Ga", 0.8333, 0.6667, 0.4689], ["Ga", 0.8333, 0.1667, 0.4689], ["N", 0.1667, 0.6667, 0.4558], ["N", 0.3333, 1.0, 0.4558], ["N", 0.1667, 0.1667, 0.4558], ["N", 0.3333, 0.5, 0.4558], ["N", 0.5, 0.8333, 0.4558], ["N", 0.5, 0.3333, 0.4558], ["N", 0.6667, 0.6667, 0.4558], ["N", 0.8333, 1.0, 0.4558], ["N", 0.6667, 0.1667, 0.4558], ["N", 0.8333, 0.5, 0.4558], ["N", 0.0, 0.8333, 0.4558], ["N", 1.0, 0.3333, 0.4558], ["Ga", 0.1667, 0.6667, 0.4157], ["Ga", 0.3333, 1.0, 0.4157], ["Ga", 0.1667, 0.1667, 0.4157], ["Ga", 0.3333, 0.5, 0.4157], ["Ga", 0.5, 0.8333, 0.4157], ["Ga", 0.5, 0.3333, 0.4157], ["Ga", 0.6667, 0.6667, 0.4157], ["Ga", 0.8333, 1.0, 0.4157], ["Ga", 0.6667, 0.1667, 0.4157], ["Ga", 0.8333, 0.5, 0.4157], ["Ga", 0.0, 0.8333, 0.4157], ["Ga", 1.0, 0.3333, 0.4157], ["N", 0.0, 0.5, 0.4025], ["N", 0.1667, 0.8333, 0.4025], ["N", 0.0, 0.0, 0.4025], ["N", 0.1667, 0.3333, 0.4025], ["N", 0.3333, 0.6667, 0.4025], ["N", 0.3333, 0.1667, 0.4025], ["N", 0.5, 0.5, 0.4025], ["N", 0.6667, 0.8333, 0.4025], ["N", 0.5, 0.0, 0.4025], ["N", 0.6667, 0.3333, 0.4025], ["N", 0.8333, 0.6667, 0.4025], ["N", 0.8333, 0.1667, 0.4025], ["Ga", 0.0, 0.5, 0.3624], ["Ga", 0.1667, 0.8333, 0.3624], ["Ga", 0.0, 0.0, 0.3624], ["Ga", 0.1667, 0.3333, 0.3624], ["Ga", 0.3333, 0.6667, 0.3624], ["Ga", 0.3333, 0.1667, 0.3624], ["Ga", 0.5, 0.5, 0.3624], ["Ga", 0.6667, 0.8333, 0.3624], ["Ga", 0.5, 0.0, 0.3624], ["Ga", 0.6667, 0.3333, 0.3624], ["Ga", 0.8333, 0.6667, 0.3624], ["Ga", 0.8333, 0.1667, 0.3624], ["N", 0.1667, 0.6667, 0.3493], ["N", 0.3333, 1.0, 0.3493], ["N", 0.1667, 0.1667, 0.3493], ["N", 0.3333, 0.5, 0.3493], ["N", 0.5, 0.8333, 0.3493], ["N", 0.5, 0.3333, 0.3493], ["N", 0.6667, 0.6667, 0.3493], ["N", 0.8333, 1.0, 0.3493], ["N", 0.6667, 0.1667, 0.3493], ["N", 0.8333, 0.5, 0.3493], ["N", 0.0, 0.8333, 0.3493], ["N", 1.0, 0.3333, 0.3493], ["H", 0.3333, 1.0, 0.3283], ["H", 0.1667, 0.1667, 0.3283], ["H", 0.3333, 0.5, 0.3283], ["H", 0.5, 0.8333, 0.3283], ["H", 0.6667, 0.6667, 0.3283], ["H", 0.6667, 0.1667, 0.3283], ["H", 0.8333, 0.5, 0.3283], ["H", 0.0, 0.8333, 0.3283], ["H", 1.0, 0.3333, 0.3283], ["Ga", 0.0097, 0.5228, 0.0016], ["Ga", 0.1499, 0.808, 0.9997], ["Ga", 0.9974, 0.9979, 0.9975], ["Ga", 0.181, 0.3349, 0.9966], ["Ga", 0.3385, 0.668, 0.9994], ["Ga", 0.3417, 0.1506, 0.0], ["Ga", 0.5228, 0.5001, 0.003], ["Ga", 0.6653, 0.8351, 0.9986], ["Ga", 0.487, 0.0131, 0.9979], ["Ga", 0.6705, 0.3559, 0.0008], ["Ga", 0.8146, 0.651, 0.0018], ["Ga", 0.8345, 0.1808, 0.9943], ["N", 0.18, 0.6667, 0.0166], ["N", 0.3146, 0.9792, 0.0155], ["N", 0.1719, 0.1633, 0.0102], ["N", 0.3469, 0.5014, 0.0113], ["N", 0.502, 0.8452, 0.0104], ["N", 0.494, 0.3232, 0.0154], ["N", 0.6667, 0.6779, 0.0162], ["N", 0.834, 0.0087, 0.0103], ["N", 0.6655, 0.1767, 0.0105], ["N", 0.8406, 0.5024, 0.0164], ["N", 0.9897, 0.8261, 0.0114], ["N", 0.011, 0.3442, 0.0091], ["Ga", 0.1687, 0.6675, 0.0548], ["Ga", 0.3312, 0.9968, 0.054], ["Ga", 0.1678, 0.1662, 0.0518], ["Ga", 0.3347, 0.5003, 0.0523], ["Ga", 0.5002, 0.8356, 0.0518], ["Ga", 0.4989, 0.3314, 0.0545], ["Ga", 0.6671, 0.6691, 0.0548], ["Ga", 0.8331, 0.0014, 0.0515], ["Ga", 0.667, 0.168, 0.0517], ["Ga", 0.8342, 0.4999, 0.055], ["Ga", 0.9991, 0.8329, 0.0524], ["Ga", 0.0015, 0.3348, 0.0513], ["N", 0.0, 0.5, 0.0664], ["N", 0.1667, 0.8333, 0.0664], ["N", 0.0, 0.0, 0.0664], ["N", 0.1667, 0.3333, 0.0664], ["N", 0.3333, 0.6667, 0.0664], ["N", 0.3333, 0.1667, 0.0664], ["N", 0.5, 0.5, 0.0664], ["N", 0.6667, 0.8333, 0.0664], ["N", 0.5, 0.0, 0.0664], ["N", 0.6667, 0.3333, 0.0664], ["N", 0.8333, 0.6667, 0.0664], ["N", 0.8333, 0.1667, 0.0664], ["Ga", 0.0, 0.5, 0.1065], ["Ga", 0.1667, 0.8333, 0.1065], ["Ga", 0.0, 0.0, 0.1065], ["Ga", 0.1667, 0.3333, 0.1065], ["Ga", 0.3333, 0.6667, 0.1065], ["Ga", 0.3333, 0.1667, 0.1065], ["Ga", 0.5, 0.5, 0.1065], ["Ga", 0.6667, 0.8333, 0.1065], ["Ga", 0.5, 0.0, 0.1065], ["Ga", 0.6667, 0.3333, 0.1065], ["Ga", 0.8333, 0.6667, 0.1065], ["Ga", 0.8333, 0.1667, 0.1065], ["N", 0.1667, 0.6667, 0.1197], ["N", 0.3333, 1.0, 0.1197], ["N", 0.1667, 0.1667, 0.1197], ["N", 0.3333, 0.5, 0.1197], ["N", 0.5, 0.8333, 0.1197], ["N", 0.5, 0.3333, 0.1197], ["N", 0.6667, 0.6667, 0.1197], ["N", 0.8333, 1.0, 0.1197], ["N", 0.6667, 0.1667, 0.1197], ["N", 0.8333, 0.5, 0.1197], ["N", 0.0, 0.8333, 0.1197], ["N", 1.0, 0.3333, 0.1197], ["Ga", 0.1667, 0.6667, 0.1598], ["Ga", 0.3333, 1.0, 0.1598], ["Ga", 0.1667, 0.1667, 0.1598], ["Ga", 0.3333, 0.5, 0.1598], ["Ga", 0.5, 0.8333, 0.1598], ["Ga", 0.5, 0.3333, 0.1598], ["Ga", 0.6667, 0.6667, 0.1598], ["Ga", 0.8333, 1.0, 0.1598], ["Ga", 0.6667, 0.1667, 0.1598], ["Ga", 0.8333, 0.5, 0.1598], ["Ga", 0.0, 0.8333, 0.1598], ["Ga", 1.0, 0.3333, 0.1598], ["N", 0.0, 0.5, 0.1729], ["N", 0.1667, 0.8333, 0.1729], ["N", 0.0, 0.0, 0.1729], ["N", 0.1667, 0.3333, 0.1729], ["N", 0.3333, 0.6667, 0.1729], ["N", 0.3333, 0.1667, 0.1729], ["N", 0.5, 0.5, 0.1729], ["N", 0.6667, 0.8333, 0.1729], ["N", 0.5, 0.0, 0.1729], ["N", 0.6667, 0.3333, 0.1729], ["N", 0.8333, 0.6667, 0.1729], ["N", 0.8333, 0.1667, 0.1729], ["Ga", 0.0, 0.5, 0.2131], ["Ga", 0.1667, 0.8333, 0.2131], ["Ga", 0.0, 0.0, 0.2131], ["Ga", 0.1667, 0.3333, 0.2131], ["Ga", 0.3333, 0.6667, 0.2131], ["Ga", 0.3333, 0.1667, 0.2131], ["Ga", 0.5, 0.5, 0.2131], ["Ga", 0.6667, 0.8333, 0.2131], ["Ga", 0.5, 0.0, 0.2131], ["Ga", 0.6667, 0.3333, 0.2131], ["Ga", 0.8333, 0.6667, 0.2131], ["Ga", 0.8333, 0.1667, 0.2131], ["N", 0.1667, 0.6667, 0.2262], ["N", 0.3333, 1.0, 0.2262], ["N", 0.1667, 0.1667, 0.2262], ["N", 0.3333, 0.5, 0.2262], ["N", 0.5, 0.8333, 0.2262], ["N", 0.5, 0.3333, 0.2262], ["N", 0.6667, 0.6667, 0.2262], ["N", 0.8333, 1.0, 0.2262], ["N", 0.6667, 0.1667, 0.2262], ["N", 0.8333, 0.5, 0.2262], ["N", 0.0, 0.8333, 0.2262], ["N", 1.0, 0.3333, 0.2262], ["H", 0.3333, 1.0, 0.2471], ["H", 0.1667, 0.1667, 0.2471], ["H", 0.3333, 0.5, 0.2471], ["H", 0.5, 0.8333, 0.2471], ["H", 0.6667, 0.6667, 0.2471], ["H", 0.6667, 0.1667, 0.2471], ["H", 0.8333, 0.5, 0.2471], ["H", 0.0, 0.8333, 0.2471], ["H", 1.0, 0.3333, 0.2471], ["O", 0.2545, 0.1467, 0.8885], ["Zr", 0.0076, 0.4864, 0.7979], ["La", 0.2626, 0.5577, 0.868], ["O", 0.9393, 0.7037, 0.6547], ["N", 0.0463, 0.8191, 0.8143], ["O", 0.4966, 0.6036, 0.8957], ["La", 0.3025, 0.4966, 0.775], ["O", 0.6542, 0.4278, 0.7209], ["La", 0.2425, 0.1429, 0.9376], ["O", 0.9054, 0.4661, 0.6966], ["O", 0.6688, 0.163, 0.7016], ["N", 0.6733, 0.5123, 0.9742], ["N", 0.6328, 0.2353, 0.8746], ["La", 0.027, 0.2735, 0.6419], ["O", 0.3452, 0.42, 0.8499], ["O", 0.0479, 0.0778, 0.8462], ["O", 0.0004, 0.4631, 0.6154], ["Zr", 0.4463, 0.3415, 0.7063], ["N", 0.7958, 0.1343, 0.6543], ["O", 0.8632, 0.4725, 0.9235], ["O", 0.1378, 0.8733, 0.9214], ["O", 0.86, 0.9096, 0.6837], ["O", 0.0391, 0.3676, 0.8726], ["La", 0.1084, 0.0893, 0.6973], ["La", 0.6272, 0.2398, 0.9376], ["N", 0.3219, 0.1338, 0.7187], ["O", 0.2044, 0.6035, 0.8133], ["N", 0.4651, 0.3397, 0.9265], ["O", 0.8688, 0.3546, 0.8258], ["N", 0.9746, 0.199, 0.7091], ["La", 0.7317, 0.3153, 0.6582], ["O", 0.6515, 0.4764, 0.8151], ["Zr", 0.0381, 0.7972, 0.7684], ["La", 0.099, 0.916, 0.8773], ["Zr", 0.5408, 0.0209, 0.8752], ["O", 0.6581, 0.7979, 0.9605], ["O", 0.4164, 0.3952, 0.7472], ["Zr", 0.7783, 0.0511, 0.694], ["N", 0.3606, 0.6869, 0.62], ["La", 0.8054, 0.9941, 0.9363], ["Zr", 0.9763, 0.9648, 0.81], ["O", 0.3247, 0.6507, 0.9615], ["O", 0.5976, 0.2725, 0.7709], ["O", 0.279, 0.3383, 0.6868], ["La", 0.2958, 0.8829, 0.8187], ["La", 0.4301, 0.0065, 0.7037], ["La", 0.8155, 0.6353, 0.6956], ["La", 0.4746, 0.3504, 0.8816], ["O", 0.6538, 0.3354, 0.6163], ["La", 0.7722, 0.3159, 0.7361], ["O", 0.3269, 0.876, 0.8683], ["O", 0.151, 0.8815, 0.613], ["O", 0.7094, 0.8392, 0.6136], ["La", 0.8863, 0.1663, 0.8487], ["O", 0.9015, 0.582, 0.7861], ["N", 0.0559, 0.6572, 0.9685], ["N", 0.0327, 0.9764, 0.7686], ["N", 0.0018, 0.1606, 0.5995], ["La", 0.911, 0.6998, 0.9387], ["N", 0.7796, 0.8001, 0.8221], ["O", 0.3219, 0.6128, 0.7319], ["O", 0.5308, 0.0028, 0.9168], ["O", 0.2468, 0.8859, 0.7684], ["O", 0.1961, 0.603, 0.909], ["La", 0.7073, 0.7668, 0.8735], ["O", 0.5457, 0.6686, 0.772], ["La", 0.6412, 0.8916, 0.7913], ["O", 0.9944, 0.9901, 0.9594], ["O", 0.5629, 0.5699, 0.6879], ["La", 0.5575, 0.9046, 0.6378], ["La", 0.1476, 0.684, 0.6404], ["O", 0.5623, 0.8779, 0.6866], ["La", 0.4673, 0.5476, 0.9424], ["N", 0.1949, 0.2584, 0.7943], ["La", 0.6517, 0.5201, 0.7672], ["La", 0.6083, 0.2459, 0.8179], ["La", 0.0598, 0.4475, 0.9435], ["La", 0.9551, 0.1476, 0.7586], ["O", 0.7094, 0.9868, 0.8758], ["N", 0.7084, 0.9773, 0.745], ["O", 0.8613, 0.0737, 0.8036], ["La", 0.3965, 0.523, 0.6505], ["O", 0.211, 0.3432, 0.9579], ["O", 0.1243, 0.0921, 0.6503], ["O", 0.496, 0.2406, 0.6721], ["O", 0.8783, 0.701, 0.7396], ["Zr", 0.8392, 0.6524, 0.8254], ["La", 0.1179, 0.4556, 0.7087], ["La", 0.3483, 0.1087, 0.6355], ["O", 0.4003, 0.3992, 0.6129], ["O", 0.8844, 0.8758, 0.9037], ["La", 0.9257, 0.8867, 0.6373], ["O", 0.1785, 0.5097, 0.6636], ["N", 0.025, 0.4028, 0.763], ["La", 0.5535, 0.7322, 0.7225], ["N", 0.8311, 0.2061, 0.9554], ["N", 0.3514, 0.131, 0.8205], ["O", 0.3272, 0.9224, 0.663], ["O", 0.4869, 0.03, 0.612], ["La", 0.3091, 0.8204, 0.9335], ["Zr", 0.2458, 0.2311, 0.8318], ["La", 0.314, 0.1513, 0.768], ["N", 0.8576, 0.6498, 0.8667], ["O", 0.5504, 1.0, 0.8276], ["N", 0.4131, 0.0916, 0.9663], ["La", 0.869, 0.446, 0.8778]]}, "definitions": "The barrier for holes is the channel's valence edge less the insulator's, and that for electrons is the insulator's conduction edge less the channel's. By our own rule, the glass's valence edge passes over one filled level for every 20 anions, which in oxides usually puts it 0.2 to 0.7 eV under the highest, and with nitrogen can put it further. Its conduction edge passes over up to as many empty levels that are spread over fewer than ten atoms.", "run_times": ["r²SCAN and HSE06 on the channel's crystal (4 atoms): 11 s on 16 vCPUs (Intel Xeon).", "melt, quench and vibrations of the glass with PET-MAD, 6 runs (96 atoms): 1,643 to 3,954 s each on 4 vCPUs (AMD EPYC).", "r²SCAN relaxation of the glass in the DFT code, 6 runs (96 atoms): 347 to 2,919 s each on 16 vCPUs (AMD EPYC, Intel Xeon).", "levels of the glass in the DFT code, once with HSE06 and twice with dielectric-dependent PBE0, 6 runs (96 atoms): 234 to 746 s each on 16 vCPUs (AMD EPYC, Intel Xeon).", "melt and quench of the insulator on the channel with PET-MAD, 10 runs (274 atoms): 564 to 1,805 s each on 16 vCPUs (AMD EPYC, Intel Xeon).", "r²SCAN relaxation of the stack in the DFT code, 10 runs (364 atoms): 614 to 1,422 s each on 16 vCPUs (AMD EPYC, Intel Xeon)."]}